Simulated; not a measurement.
{"formula": "Hf4ZnSnC2", "space_group": "P-6m2", "property": "Bader charges", "method": {"name": "r²SCAN, with Bader's analysis of the density", "program": "our DFT code", "known_error": "In our tests on over 100 crystals, our DFT code's and VASP's mean charges of an element differed by 0.01 e in the median, and by about 0.3 e at most, in perchlorates, where our DFT code's match a calculation with all the electrons."}, "notes": ["A Bader charge is not an oxidation state: in a salt it's usually smaller, and in an alloy it also counts how the atoms share the space.", "Our own script averages the atoms' charges, and gives any maximum of the density on a bond between two like atoms of a non-metal or metalloid to those atoms.", "Electrons between the atoms, as in an electride, count as an atom's unless the density has a maximum there.", "The values leave out spin–orbit coupling."], "values": {"mean_charges_e": {"Hf": 1.64, "Zn": -1.06, "Sn": -0.97, "C": -2.27}, "mean_basin_volumes_Å3": {"Hf": 13.9, "Zn": 23.6, "Sn": 27.1, "C": 14.0}}, "structure": {"cell": {"a": 3.298, "c": 14.288}, "sites": [["Hf", "2g", 0, 0, 0.3316], ["Hf", "2h", "1/3", "2/3", 0.1584], ["Zn", "1a", 0, 0, 0], ["Sn", "1d", "1/3", "2/3", 0.5], ["C", "2i", "2/3", "1/3", 0.2455]], "relaxed_in": "r²SCAN", "starting_structure": "a calculated one from the Open Quantum Materials Database"}, "ground_state": {"method": "r²SCAN", "program": "our DFT code", "energy_above_hull_meV_per_atom": 52, "magnetic_order": "none"}, "run_times": {"this_property": ["Our DFT code, r²SCAN single point with Bader charges (8 atoms, 900 k-points): 41 s on 4 vCPUs (AMD EPYC)."]}}